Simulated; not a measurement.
{"formula": "Na2S2", "space_group": "P6_3/mmc", "property": "infrared spectrum", "method": {"name": "r²SCAN, from the harmonic vibrations at Γ and the Born charges", "program": "dft", "known_error": "In our tests of r²SCAN on 200 measured infrared and Raman lines of 41 crystals, half of the frequencies were within 1.6% and nine in ten within 7%, soft ones worst, but no intensity was compared with a measurement."}, "notes": ["By symmetry, the optical modes are A1g + E1g + 2E2g, seen in Raman spectra alone; 2A2u + 2E1u, seen in infrared spectra alone; and 2B1g + 2B2u + 2E2u, seen in neither.", "Only a few kinds of bond are examined in naming a mode's motion, so it may also stretch others.", "The lines are at their harmonic, transverse frequencies. Stability away from Γ wasn't calculated. Intensities are areas, averaged over directions and for a mole of the formula as it's written. A relative one has the largest as 100, and is null where symmetry forbids the line. Brackets give the direction of the field that is absorbed. Only the main shares of the kinetic energy are given.", "The remaining notes are on the crystal's structure and ground state.", "The gap in r²SCAN is typically 20 to 30% too narrow, by our tests."], "structure": {"cell": {"a": 4.457, "c": 10.214}, "sites": [["Na", "2a", 0, 0, 0], ["Na", "2c", "1/3", "2/3", 0.25], ["S", "4f", "1/3", "2/3", 0.6443]], "relaxed_in": "r²SCAN", "starting_structure": "a calculated one from the Materials Project"}, "values": {"infrared_active_lines": 4, "strongest_line_cm-1": 231, "its_intensity_km_per_mol": 236, "total_intensity_km_per_mol": 494, "highest_polar_longitudinal_frequency_cm-1": 280, "lines": [{"frequency_cm-1": 67, "symmetry": "E2g", "relative_intensity": null, "raman_active": true, "kinetic_energy": "S 72%, Na 28%", "motion": "shifts S₂ groups"}, {"frequency_cm-1": 90, "symmetry": "E2u", "relative_intensity": null, "raman_active": false, "kinetic_energy": "Na 53%, S 47%"}, {"frequency_cm-1": 110, "symmetry": "B1g", "relative_intensity": null, "raman_active": false, "kinetic_energy": "S 57%, Na 43%", "motion": "shifts S₂ groups"}, {"frequency_cm-1": 135, "symmetry": "A2u (∥ c)", "relative_intensity": 62, "raman_active": false, "kinetic_energy": "Na 58%, S 42%"}, {"frequency_cm-1": 141, "symmetry": "E1g", "relative_intensity": null, "raman_active": true, "kinetic_energy": "S 100%", "motion": "turns S₂ groups"}, {"frequency_cm-1": 157, "symmetry": "E1u (⊥ c)", "relative_intensity": 46, "raman_active": false, "kinetic_energy": "Na 88%"}, {"frequency_cm-1": 177, "symmetry": "B2u", "relative_intensity": null, "raman_active": false, "kinetic_energy": "Na 100%"}, {"frequency_cm-1": 179, "symmetry": "A2u (∥ c)", "relative_intensity": 1, "raman_active": false, "kinetic_energy": "Na 100%"}, {"frequency_cm-1": 180, "symmetry": "E2u", "relative_intensity": null, "raman_active": false, "kinetic_energy": "S 53%, Na 47%"}, {"frequency_cm-1": 182, "symmetry": "B1g", "relative_intensity": null, "raman_active": false, "kinetic_energy": "Na 57%, S 43%"}, {"frequency_cm-1": 230, "symmetry": "E2g", "relative_intensity": null, "raman_active": true, "kinetic_energy": "Na 72%, S 28%"}, {"frequency_cm-1": 231, "symmetry": "E1u (⊥ c)", "relative_intensity": 100, "raman_active": false, "kinetic_energy": "Na 70%, S 30%"}, {"frequency_cm-1": 439, "symmetry": "B2u", "relative_intensity": null, "raman_active": false, "kinetic_energy": "S 100%", "motion": "stretches S–S"}, {"frequency_cm-1": 450, "symmetry": "A1g", "relative_intensity": null, "raman_active": true, "kinetic_energy": "S 100%", "motion": "stretches S–S"}]}, "measured": ["The measured highest Raman-active phonon that isn't an LO mode is 450 cm⁻¹, the S–S stretch, by Raman scattering, on a powder (Zhang, thesis, 2019).", "A measured frequency includes anharmonicity, which a harmonic one leaves out, and a mode that the measurement doesn't see can lie higher."], "ground_state": {"method": "r²SCAN", "program": "dft", "energy_above_hull_meV_per_atom": 0, "magnetic_order": "none"}, "notes_on_the_results": {"notes": ["The Born charges, as means over directions and each element's atoms, are 1.06 for Na and −1.06 for S."]}, "run_times": {"this_property": ["r²SCAN DFPT Γ-point phonons, permittivity and Born charges with their ground state (8 atoms, 108 k-points, further k-points of its own for the field's response): 18 s on 16 vCPUs (AMD EPYC)."]}}